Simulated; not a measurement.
{"formula": "Ag2RhGa", "space_group": "P4/mmm", "property": "relaxed structure and formation energy", "method": {"name": "r²SCAN", "program": "our DFT code", "known_error": "On alloys and other crystals with few anions or none in our tests, it missed measured formation enthalpies by 0.05 eV per atom and volumes by 1.5% on average. Its competing phases and elements may have used any of our builds. Put on one zero, their energies agreed within 0.13 meV per atom in nine of ten, but about one magnetic run in fifty ended in another state."}, "notes": ["A learned potential took the relaxation's first steps, and DFT finished it. No distortion of lower symmetry was looked for, except any that an order of spins or orbitals brings, so the crystal may be unstable against one.", "The hull is built from a list of measured and predicted phases of these elements, in the same method. Most of those were relaxed by a learned potential and then loosely by DFT, which in a few left the potential's cell as it was.", "In our tests the cohesive energies of 22 transition metals missed by 0.4 eV per atom on average, and a compound carries its elements' errors in proportion.", "The states at the Fermi level are averaged over about 0.1 eV.", "The formation energy is relative to fcc Ag, fcc Rh and α-Ga.", "Our list of phases has no other structure of this formula, so none was compared."], "values": {"formation_energy_eV_per_atom": -0.133, "energy_above_hull_meV_per_atom": 231, "cohesive_energy_eV_per_atom": 3.64, "band_gap_eV": 0.0, "states_at_fermi_level_per_eV_per_atom": 0.21, "unenhanced_sommerfeld_coefficient_mJ_per_K2_per_mol_of_atoms": 0.5, "density_g_per_cm3": 10.38, "volume_Å3_per_atom": 15.53, "magnetic_order": "none", "dimensions_of_bonding": 3, "is_polar": false, "nearest_neighbours_Å": {"Ag–Ag": 2.68, "Rh–Ga": 2.68}, "neighbours": {"Ag": "4 Ag at 2.68 Å, 4 Rh at 2.87 Å and 4 Ga at 2.87 Å [cuboctahedron]", "Rh": "4 Ga at 2.68 Å and 8 Ag at 2.87 Å [cuboctahedron]", "Ga": "4 Rh at 2.68 Å and 8 Ag at 2.87 Å [cuboctahedron]"}, "shortest_distances_of_other_pairs_Å": {"Rh–Rh": 3.8, "Ga–Ga": 3.8}, "lowest_mixture_of_other_formulas": [{"formula": "RhGa", "space_group": "Pm-3m", "share_of_atoms": 0.5, "formation_energy_eV_per_atom": -0.727, "structure_is_from": "the Materials Project"}, {"formula": "Ag", "share_of_atoms": 0.5}], "energy_above_that_mixture_meV_per_atom": 231}, "structure": {"cell": {"a": 3.797, "c": 4.308}, "sites": [["Ag", "2e", 0, 0.5, 0.5], ["Rh", "1a", 0, 0, 0], ["Ga", "1c", 0.5, 0.5, 0]], "relaxed_in": "r²SCAN", "before_relaxation": {"source": "a guess, made by putting other elements into a known structure and scaling its cell", "space_group": "P4/mmm", "cell": {"a": 3.881, "c": 4.148}, "sites": [["Ag", "2e", 0, 0.5, 0.5], ["Rh", "1a", 0, 0, 0], ["Ga", "1c", 0.5, 0.5, 0]]}}, "repeats": [{"of": "relaxation and ground state", "report": ["VASP relaxed Ag₂RhGa again in r²SCAN, from our DFT code's structure but with its own starting spins, with VASP's own PAW files and energies of the elements. Our DFT code's values are in brackets.", "It has space group P4/mmm, with a = 3.799 Å (3.797 Å), c = 4.307 Å (4.308 Å).", "Formation energy: −0.131 eV per atom (−0.133).", "Volume: 15.54 Å³ per atom (15.53).", "Gap: 0.00 eV (0.00)."], "run_times": {"this_calculation": ["The learned potential PET-OMat, finite-difference Hessian to precondition DFT's relaxation, 2 runs (4 atoms): 9 to 10 s each on 4 vCPUs (AMD EPYC)."]}}], "notes_on_the_results": {"notes": ["No lower state came from starting with parallel spins.", "Its electrons could fill whole bands, but these overlap the next by at least 1.39 eV."]}, "run_times": {"relaxation_and_ground_state": ["The learned potential PET-MAD, first guess at the structure, which DFT may not use (4 atoms): 15 s on 4 vCPUs (AMD EPYC).", "Our DFT code, r²SCAN single point, 4 runs (4 atoms): from 6 s (490 k-points, light settings) to 9 s (490 k-points, spin-polarised, light settings) on 4 vCPUs (AMD EPYC), summing to 31 s.", "Our DFT code, r²SCAN relaxation (4 atoms, 588 k-points, 4 steps): 10 s on 4 vCPUs (AMD EPYC).", "Our DFT code, r²SCAN relaxation (4 atoms, 3,380 k-points, 4 steps): 10 s on 16 vCPUs (AMD EPYC).", "Our DFT code, r²SCAN single point with band energies (4 atoms, 720 k-points, bands at 307 k-points): 10 s on 4 vCPUs (AMD EPYC).", "Together these used 7.1 vCPU-minutes."]}}